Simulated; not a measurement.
{"formula": "AgCrSe2", "space_group": "R3m", "property": "surface energy and band edges", "of": {"face": "(1 0 -1 1)", "terminations": ["Se, with Ag at 0.38 Å beneath it as cut", "Se, with Cr at 0.85 Å beneath it as cut"]}, "method": {"name": "r²SCAN on a slab", "program": "dft"}, "notes": ["Those differ slightly, which adds to the error of any difference between the runs, and can by itself fail a check.", "The cut breaks 7.5 Cr–Se (2.52 to 2.58 Å) and 3.8 Ag–Se (2.78 Å) bonds per nm², for the two new faces together.", "The slab's two sides differ, so its energy and stress are their means, and any pair of numbers is in the order of the terminations.", "The slab is bare and stoichiometric. A learned potential (PET-OMat) chose its cut.", "The remaining notes are on the crystal's structure and ground state.", "r²SCAN can choose the wrong magnetic order, or give one to a crystal that really has none."], "caution": "Some of these results are doubtful; see the notes after them.", "structure": {"cell": {"a": 3.729, "c": 21.108}, "sites": [["Ag", "3a", 0, 0, 0], ["Cr", "3a", 0, 0, 0.1511], ["Se", "3a", 0, 0, 0.417], ["Se", "3a", 0, 0, 0.8801]], "relaxed_in": "r²SCAN", "starting_structure": "a measured one from the Crystallography Open Database", "slab": {"atoms": 48, "thickness_A": 19.2, "surface_cell": {"a": 3.73, "b": 14.24, "gamma": 90.0}}}, "values": {"mean_surface_energy_J_per_m2": null, "ionisation_energy_eV": null, "electron_affinity_eV": null}, "ground_state": {"method": "r²SCAN", "program": "dft", "energy_above_hull_meV_per_atom": 0, "magnetic_order": "antiferromagnetic"}, "notes_on_the_results": {"notes": ["As cut, the slab has an electric field inside, from a polar cut or from charge that passes between its sides, and it wasn't relaxed. Another termination of this face needn't have one. Such a field tilts a slab's levels, and makes its energy depend on its thickness. So its figures are unreliable, and none is given as a value.", "The remaining notes are on the crystal's structure and ground state.", "Learned potentials relaxed some other structures of this formula and put them higher, and DFT didn't calculate them, so one may still be lower.", "Without a U, the gap in r²SCAN of a compound with moments on an open d shell can be several times too narrow."], "on_the_method": {"known_error": "None applies, since it gives no value."}}, "run_times": {"this_property": ["The learned potential PET-OMat, first guess at the structure, which DFT may not use (8 atoms): 16 s on 4 vCPUs (Intel Xeon).", "The learned potential PET-OMat, screening and relaxations of candidate slabs, 4 runs (at most 96 atoms): from 45 s (1 face) to 3.9 min (12 faces) on 16 vCPUs, summing to 8.0 min.", "r²SCAN single point, 25 runs (spin-polarised): from 22 s (8 atoms, 208 k-points) to 7.0 min (64 atoms, 45 k-points, cell with vacuum) on 16 vCPUs (AMD EPYC), summing to 67 min.", "r²SCAN single point, 4 runs (spin-polarised): from 36 s (8 atoms, 176 k-points) to 4.8 min (8 atoms, 1,440 k-points) on 4 vCPUs, summing to 7.8 min.", "r²SCAN relaxation in a fixed cell, 8 runs (spin-polarised, cell with vacuum): from 32 s (16 atoms, 24 k-points, 4 steps) to 8.4 min (64 atoms, 20 k-points, 8 steps) on 16 vCPUs, summing to 34 min.", "r²SCAN single point with band energies (96 atoms, 8 k-points, bands at 17 k-points, spin-polarised, cell with vacuum): 13 min on 16 vCPUs (AMD EPYC).", "r²SCAN single point with band energies, 2 runs (8 atoms, bands at 1 k-point, spin-polarised): 10 s (49 k-points) and 16 s (128 k-points) on 4 vCPUs (AMD EPYC).", "HSE06 single point with band energies (8 atoms, 49 k-points, bands at 3 k-points, spin-polarised): 42 s on 16 vCPUs (AMD EPYC).", "PBEsol+U single point, 6 runs (8 atoms, 16 k-points, spin-polarised): 3 to 11 s each on 4 vCPUs, summing to 38 s.", "PBEsol+U search for the lowest filling of the orbitals (8 atoms, 16 k-points, spin-polarised, light settings): 5 s on 4 vCPUs (Intel Xeon 6975P-C).", "HSE06 single point with band energies (8 atoms, 49 k-points, bands at 3 k-points, spin-polarised): 1.9 min on 16 vCPUs (AMD EPYC).", "HSE06 single point (64 atoms, 3 k-points, spin-polarised, cell with vacuum): 3.2 h on 32 vCPUs (Intel Xeon).", "HSE06 single point (16 atoms, 24 k-points, spin-polarised, cell with vacuum): 43 min on 16 vCPUs (AMD EPYC).", "Together these used 147 vCPU-hours.", "These runs were for 7 cuts of its faces together."]}}